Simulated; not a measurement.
{"formula": "KSnO2", "space_group": "P-1", "property": "orbital make-up of the electronic states", "method": {"name": "r²SCAN, with Löwdin's projections of the states", "program": "our DFT code", "known_error": "In our tests on 61 crystals, our DFT code and VASP agreed within 0.05 eV on a centre and 1 point on a share nine times in ten, but another choice of orbitals often changes a share by 10 to 60% of itself, and typically moves a centre by 0.1 eV, or by 0.3 for an early metal's d and 0.7 for a metal's p."}, "notes": ["Our DFT code projects the states on free atoms' orbitals, made orthogonal by Löwdin's method, and our own script averages over energy, so counts and shares are approximate.", "A shell's centre is the mean energy of the middle 80% of its filled states, over all its element's atoms, and its marks are the means around their 10% and 90% points. Its count includes its share of the bonds, so a formally empty shell has one too.", "What a shell has below the lowest energy that is counted, as in the 2s bands of N, O and F, is left out, so its count can be short.", "Energies are from the valence-band top, and states are counted down to −12 eV, or −17 for K 3p and Sn 5s. A shell may have gaps between its marks, so its centre is a mean and needn't be a level. Weight in a distant band can pull a mark far out, and the centre too.", "The shares of the highest filled and the lowest empty state are means over any states that are degenerate with them. Those within 0.3 eV can differ, since a flatter band nearby can outweigh that state.", "The rest of the states lies in shells that aren't named, such as most elements' outer s, or in no orbital, as between the atoms. At the lowest empty state it is so large that the named shells are a poor description. Most metals' empty p shells aren't projected on, so their neighbours' counts and shares take in part of that weight.", "These states are calculated without spin–orbit coupling, which would split Sn 5p.", "The remaining notes are on the crystal's structure and ground state.", "The gap in r²SCAN is typically 20 to 30% too narrow, by our tests."], "values": {"filled_shells": {"K 3p": {"electrons_per_atom": 6.0, "centre_eV": -12.82, "lower_mark_eV": -13.3, "upper_mark_eV": -12.3}, "Sn 5s": {"electrons_per_atom": 1.1, "centre_eV": -5.1, "lower_mark_eV": -6.9, "upper_mark_eV": -0.3}, "Sn 5p": {"electrons_per_atom": 1.1, "centre_eV": -2.92, "lower_mark_eV": -4.5, "upper_mark_eV": -0.3}, "O 2p": {"electrons_per_atom": 5.1, "centre_eV": -2.42, "lower_mark_eV": -5.2, "upper_mark_eV": -1.1}}, "shares_within_0.3_eV_of_the_valence_band_top_percent": {"O 2p": 47, "Sn 5p": 25, "Sn 5s": 25, "the rest": 4}, "shares_within_0.3_eV_of_the_conduction_band_bottom_percent": {"Sn 5p": 42, "O 2p": 20, "Sn 5s": 9, "the rest": 28}, "shares_of_the_highest_filled_state_percent": {"O 2p": 54, "Sn 5s": 22, "Sn 5p": 21, "the rest": 3}, "shares_of_the_lowest_empty_state_percent": {"Sn 5s": 23, "O 2p": 22, "Sn 5p": 9, "the rest": 46}}, "structure": {"cell": {"a": 6.613, "b": 6.667, "c": 7.408, "alpha": 96.63, "beta": 115.55, "gamma": 101.63}, "sites": [["K", "2i", 0.2273, 0.0191, 0.2356], ["K", "2i", 0.258, 0.554, 0.5145], ["Sn", "2i", 0.2385, 0.509, 0.0006], ["Sn", "2i", 0.2935, 0.1105, 0.7617], ["O", "2i", 0.0169, 0.3309, 0.0911], ["O", "2i", 0.0887, 0.3106, 0.7173], ["O", "2i", 0.4533, 0.7073, 0.2888], ["O", "2i", 0.4806, 0.3092, 0.0585]], "relaxed_in": "r²SCAN", "starting_structure": "a calculated one from the Materials Project"}, "ground_state": {"method": "r²SCAN", "program": "our DFT code", "energy_above_hull_meV_per_atom": 26, "magnetic_order": "none"}, "notes_on_the_results": {"notes": ["The highest energy at which K 3p holds most of the states is −12.23 eV, and the next band begins 5.20 eV above that."]}, "run_times": {"this_property": ["Our DFT code, r²SCAN single point with density of states (16 atoms, 80 k-points, 810-point k-mesh for the density of states): 97 s on 16 vCPUs (Intel Xeon)."]}}